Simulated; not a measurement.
{"formula": "NdFeSi", "space_group": "P4/nmm", "property": "Bader charges", "method": {"name": "r²SCAN, with Bader's analysis of the density", "program": "our DFT code", "known_error": "In our tests on ten compounds of lanthanides with 4f in the core, our DFT code's charge on the lanthanide was 0.03 to 0.08 e higher than VASP's, and no other element's differed by more."}, "notes": ["A Bader charge is not an oxidation state: in a salt it's usually smaller, and in an alloy it also counts how the atoms share the space.", "Our own script averages the atoms' charges, and gives any maximum of the density on a bond between two like atoms of a non-metal or metalloid to those atoms.", "Electrons between the atoms, as in an electride, count as an atom's unless the density has a maximum there.", "The remaining notes are on the crystal's structure and ground state.", "Nd is calculated as trivalent, with its 4f electrons held in the core, so their moment and levels are left out. Its PAW file is pslibrary's, regenerated with an added f projector that was set by agreement with VASP.", "r²SCAN puts the magnetic metals Cr, Fe and Co too low in energy beside many of their compounds, so one that has been made can seem unstable, most of all where that element is among its competing phases.", "r²SCAN can give a metal moments that are too large, or that the real one lacks, and can choose the wrong order."], "caution": "The crystal's structure or ground state is in some doubt; see the notes after the results.", "values": {"mean_charges_e": {"Nd": 1.27, "Fe": -0.12, "Si": -1.15}, "mean_basin_volumes_Å3": {"Nd": 22.5, "Fe": 13.6, "Si": 22.9}}, "structure": {"origin_choice": 2, "cell": {"a": 4.155, "c": 6.837}, "sites": [["Nd", "2c", 0.25, 0.25, 0.3228], ["Fe", "2a", 0.75, 0.25, 0], ["Si", "2c", 0.25, 0.25, 0.8178]], "relaxed_in": "r²SCAN", "starting_structure": "a calculated one from the Materials Project"}, "ground_state": {"method": "r²SCAN", "program": "our DFT code", "energy_above_hull_meV_per_atom": 67, "magnetic_order_without_4f_moments": "antiferromagnetic"}, "notes_on_the_results": {"notes": ["The remaining notes are on the crystal's structure and ground state.", "Learned potentials relaxed some other structures of this formula and put them higher, and DFT didn't calculate them, so one may still be lower.", "In its magnetic order, a distortion strains the crystal by up to 0.7%, which is averaged out in the structure that is given."]}, "run_times": {"this_property": ["Our DFT code, r²SCAN single point with Bader charges (12 atoms, 360 k-points, spin-polarised): 45 s on 16 vCPUs (AMD EPYC)."]}}